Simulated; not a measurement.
{"series": "Defects on O's site in monoclinic ZrO2, at a charge of 0, as scatterers of heat", "what_changes": "the guest", "about": "These values are gathered from the members' own records, and the series may have further members that aren't given here. A pair of members is compared in the methods that have both. The methods disagree on it if two put it in opposite orders, each by more than any stated margin, and it's otherwise too close to tell if one is within that margin. Signs are counted likewise. A percentage is null where the mean size is within the margin. Agreement between methods doesn't show that they're right.", "quantities": [{"quantity": "the thermal resistivity that 1e20 defects per cm³ add at 300 K, in m K/kW", "methods_and_checks": ["Each value is from VASP's force constants in that method, our T-matrix for one defect, and phono3py's Boltzmann equation, with our own sum over the three lowest branches. HSE06 and PBEsol take part of their force constants from r²SCAN, so the three aren't independent. Scattering by free carriers is left out, and for dopants that give them the measured added resistivity is typically four times r²SCAN's. For other impurities r²SCAN's is typically off by a factor of 1.6, either way. Both missed our pass mark of 1.5. Defects nearly always lower the conductivity, so the tally of signs says little here."], "members": [{"member": "a vacancy, at 4e (0.0506, 0.7425, 0.5215)", "r²SCAN": 4.23, "HSE06": 3.94, "PBEsol": 4.04}, {"member": "a vacancy, at 4e (0.4302, 0.1654, 0.6567)", "r²SCAN": 10.6, "HSE06": 10.0, "PBEsol": 10.4}], "agreement": {"all methods": {"on_each_member's_sign": {"agree": 2, "disagree": 0}, "on_each_pair's_order": {"agree": 1, "disagree": 0}}, "HSE06 against r²SCAN": {"on_each_member's_sign": {"agree": 2, "disagree": 0}, "on_each_pair's_order": {"agree": 1, "disagree": 0}, "mean_difference": -0.445, "mean_absolute_difference_as_percent_of_the_mean_size": 6.0, "mean_absolute_difference_in_changes_between_members_as_percent_of_their_mean_size": 4.9}, "PBEsol against r²SCAN": {"on_each_member's_sign": {"agree": 2, "disagree": 0}, "on_each_pair's_order": {"agree": 1, "disagree": 0}, "mean_difference": -0.195, "mean_absolute_difference_as_percent_of_the_mean_size": 2.6, "mean_absolute_difference_in_changes_between_members_as_percent_of_their_mean_size": 0.2}}}, {"quantity": "the fall in the conductivity, as a mean over directions, at 300 K with 1e20 defects per cm³, in per cent", "methods_and_checks": ["Each value is from VASP's force constants in that method, our T-matrix for one defect, and phono3py's Boltzmann equation, with our own sum over the three lowest branches. HSE06 and PBEsol take part of their force constants from r²SCAN, so the three aren't independent. Scattering by free carriers is left out, and for dopants that give them the measured added resistivity is typically four times r²SCAN's. For other impurities r²SCAN's is typically off by a factor of 1.6, either way. Both missed our pass mark of 1.5. Defects nearly always lower the conductivity, so the tally of signs says little here."], "members": [{"member": "a vacancy, at 4e (0.0506, 0.7425, 0.5215)", "r²SCAN": 4.4, "HSE06": 4.0, "PBEsol": 4.2}, {"member": "a vacancy, at 4e (0.4302, 0.1654, 0.6567)", "r²SCAN": 10.3, "HSE06": 9.7, "PBEsol": 10.1}], "agreement": {"margin": 1.0, "all methods": {"on_each_member's_sign": {"agree": 2, "disagree": 0}, "on_each_pair's_order": {"agree": 1, "disagree": 0}}, "HSE06 against r²SCAN": {"on_each_member's_sign": {"agree": 2, "disagree": 0}, "on_each_pair's_order": {"agree": 1, "disagree": 0}, "mean_difference": -0.5, "mean_absolute_difference_as_percent_of_the_mean_size": 6.8, "mean_absolute_difference_in_changes_between_members_as_percent_of_their_mean_size": 3.4}, "PBEsol against r²SCAN": {"on_each_member's_sign": {"agree": 2, "disagree": 0}, "on_each_pair's_order": {"agree": 1, "disagree": 0}, "mean_difference": -0.2, "mean_absolute_difference_as_percent_of_the_mean_size": 2.7, "mean_absolute_difference_in_changes_between_members_as_percent_of_their_mean_size": 0.0}}}]}